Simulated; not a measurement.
{"formula": "CeRh2", "space_group": "Fd-3m", "property": "magnetic ground state among collinear orders", "method": {"name": "r²SCAN", "program": "dft", "known_error": "On compounds of Ce, Yb and the actinides in our tests, it told rightly whether a magnet has a net moment or is an antiferromagnet in 29 of 41, and gave moments to 30 of 43 that have no magnetic order."}, "notes": ["The moments are spins alone, and a site's is that within a sphere whose radius is about 0.4 of its atom's shortest bond.", "The polarisation is averaged over about 0.1 eV.", "A real form can lie above another if it is made at high pressure or temperature. DFT can also misrank two forms, as r²SCAN puts rutile above anatase, and hcp Co above bcc.", "r²SCAN leaves the 4f electron of trivalent Ce at the Fermi level, which can make an insulator a metal. A partly filled 4f shell has several states in r²SCAN, and a calculation can end in one that is up to 0.1 eV per atom above the lowest.", "This is the lowest state found from seven collinear starts. The list's distances and energies, per Ce, are from rougher runs with fewer k-points, on the structure relaxed from parallel spins.", "r²SCAN can give a metal moments that are too large, or that the real one lacks, and can choose the wrong order.", "The moment on Ce is the spin alone, without the orbital moment, which opposes the spin and is usually larger."], "caution": "Some of these results are doubtful; see the notes after them.", "structure": {"origin_choice": 2, "cell": {"a": 7.559}, "sites": [["Ce", "8a", 0.125, 0.125, 0.125], ["Rh", "16d", 0.5, 0.5, 0.5]], "relaxed_in": "r²SCAN", "starting_structure": "a calculated one from the Materials Project"}, "values": {"magnetic_order": "ferromagnetic", "kind_of_order_is_decided_in_this_method": true, "net_moment_μB_per_formula_unit": 0.75, "magnetisation_T": 0.16, "site_moments_μB": {"Ce": 0.78, "Rh": -0.06}, "spin_polarisation_at_fermi_level_percent": 65, "list_of_orders": [{"order": "parallel spins", "energy_meV_per_magnetic_atom": 0}, {"order": "spins opposed in 1/4 of the Ce–Ce pairs at 3.27 Å", "energy_meV_per_magnetic_atom": 9.3}, {"order": "no moments", "energy_meV_per_magnetic_atom": 47}]}, "measured": ["Measurements find no magnetic order (quoted by Higuchi et al., Journal of the Physical Society of Japan, 1994)."], "ground_state": {"method": "r²SCAN", "program": "dft", "energy_above_hull_meV_per_atom": 19}, "notes_on_the_results": {"notes": ["By their coarse meshes of k-points, the list's energies can be several meV off.", "The crystal lies 19 meV per atom above another structure of this formula, one from our own calculations in space group I4/mmm."]}}